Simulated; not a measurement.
{"material": "amorphous Si₅₀N₃₉H₁₁ at 2.552 g/cm³", "nominal_atomic_percent": {"H": 11.0, "N": 39.0, "Si": 50.0}, "how_its_cells_were_made": "Learned potentials (NEPs) cooled 6 melts of about 108 atoms (starting temperature 3600 to 4000 K) at 7.9 to 35 K/ps, at the stated density. Of several coolings of each, the amorphous one of lowest energy was annealed by the learned potential PET-MAD. The amorphous ones were 5 from NEP89 and 1 from the NEP fitted to PBEsol. VASP, in r²SCAN+rVV10 without spin, then relaxed each glass's atoms at 0 K. Springs hindered gas molecules from forming while it was hot. The density is an input. So fast a quench leaves far more dangling bonds than a real film has, and the composition may really crystallise or unmix.", "cell": "Number 1 of 6. One cell's values scatter about the glass's.", "atoms_in_the_cell": {"H": 12, "N": 42, "Si": 54}, "structure": {"method": "A learned potential's quench, last relaxed in r²SCAN+rVV10 by our DFT code.", "cubic_cell_side_angstrom": 11.127, "positions_angstrom": {"H": [[5.32, 1.76, 8.76], [2.7, 8.26, 0.53], [9.82, 6.38, 8.91], [6.78, 10.33, 10.18], [5.28, 0.95, 0.7], [3.8, 0.58, 10.38], [9.08, 3.95, 10.52], [2.45, 5.8, 3.75], [7.02, 10.23, 1.41], [4.34, 0.15, 7.07], [7.81, 1.07, 0.28], [8.28, 4.53, 6.78]], "N": [[5.9, 7.03, 7.5], [3.79, 8.74, 7.43], [1.1, 10.67, 1.42], [6.51, 5.66, 3.6], [7.75, 7.49, 5.38], [6.86, 1.23, 5.64], [2.36, 8.33, 3.34], [4.52, 4.17, 2.27], [6.9, 2.77, 3.28], [6.93, 4.32, 0.9], [8.26, 10.13, 4.41], [4.39, 2.6, 4.59], [8.68, 10.87, 7.04], [6.25, 8.57, 3.43], [9.01, 7.85, 10.91], [9.08, 5.18, 4.41], [3.96, 9.84, 4.87], [4.28, 6.99, 2.41], [9.3, 2.78, 1.7], [9.11, 2.98, 6.32], [6.3, 9.61, 6.38], [7.35, 6.03, 9.61], [10.58, 9.2, 6.22], [4.23, 9.9, 2.05], [3.21, 1.51, 2.27], [0.46, 1.68, 2.93], [6.76, 7.04, 1.11], [5.63, 0.37, 3.32], [3.76, 6.51, 5.62], [0.8, 5.45, 9.65], [5.45, 4.4, 8.6], [8.88, 7.65, 2.87], [3.34, 6.01, 8.18], [9.2, 5.6, 1.47], [2.97, 3.96, 10.16], [1.97, 3.82, 3.49], [4.75, 5.79, 10.93], [8.34, 8.26, 8.03], [2.3, 5.64, 1.14], [7.47, 5.15, 6.66], [0.59, 3.9, 1.02], [0.26, 6.2, 3.0]], "Si": [[0.62, 7.97, 5.83], [0.1, 10.62, 5.33], [6.27, 4.18, 2.54], [2.46, 2.96, 8.71], [5.43, 2.86, 7.76], [9.67, 9.46, 0.01], [1.24, 4.92, 2.32], [0.58, 7.9, 3.43], [1.47, 10.91, 8.16], [10.98, 2.38, 1.4], [5.9, 1.76, 4.3], [0.55, 5.6, 6.46], [8.62, 2.2, 3.2], [3.31, 6.91, 4.03], [0.59, 0.64, 0.06], [10.6, 10.55, 9.37], [3.33, 8.51, 1.83], [7.7, 10.72, 0.17], [4.59, 9.94, 6.5], [4.27, 7.15, 7.17], [1.19, 1.52, 6.29], [7.07, 8.11, 6.86], [6.03, 7.07, 2.67], [2.46, 0.95, 9.84], [1.78, 0.56, 2.66], [7.51, 10.78, 5.83], [0.46, 4.16, 8.39], [2.26, 10.02, 4.34], [7.89, 8.53, 4.03], [9.67, 6.04, 3.05], [6.6, 5.57, 8.09], [3.62, 2.83, 6.27], [3.5, 3.03, 3.15], [2.82, 5.08, 6.45], [8.47, 7.14, 1.22], [8.85, 0.88, 8.42], [1.61, 4.67, 10.97], [5.15, 9.89, 3.56], [10.83, 9.71, 2.01], [8.67, 4.11, 0.8], [7.56, 2.28, 6.91], [4.59, 0.5, 1.91], [9.56, 11.05, 3.6], [4.12, 5.0, 9.51], [9.65, 3.55, 4.76], [2.04, 8.78, 7.65], [8.67, 7.16, 9.36], [6.47, 5.75, 11.1], [7.6, 5.82, 5.04], [3.95, 5.52, 1.32], [1.53, 6.52, 8.43], [0.72, 2.8, 4.29], [10.33, 2.43, 7.49], [9.55, 9.48, 7.59]]}}, "density": {"method": "It's an input.", "g_per_cm3": 2.55}, "pressure": {"method": "The static pressure at that density, in r²SCAN+rVV10 by our DFT code.", "known_error": "It was within 1.5 GPa of VASP's in 19 films. It depends on the quench, and isn't a prediction of a deposited film's stress.", "gpa": -0.2}, "thermal_conductivity": {"method": "Calculated by the harmonic theory of Allen and Feldman, in r²SCAN+rVV10 without spin, by our plane-wave PAW DFT code. That relaxed the cell's atoms again at its volume, to 0.003 eV/Å, and found its force constants by perturbation theory, at 500 eV and the k-point (¼, ¼, ¼). They were interpolated to 4×4×4 wavevectors. The long-ranged forces of the Born charges are left out in this cell, where the filled and empty levels at that k-point, which may be a defect's, lie within 0.5 eV, and the levels there are smeared by 0.05 eV. A mode's diffusivity sums its couplings to the others by the heat flux, and we gave that sum's delta function a Gaussian's standard deviation of 1.5 meV, which is four spacings of the lower half of the modes. The modes have Bose–Einstein statistics, and the structure is frozen at every temperature. Anharmonicity, the long free paths of sound waves, any electrons' heat and a film's interfaces are left out.", "known_error": "It failed its check, and can read far too low. For 17 films of silicon nitride, silicon and carbon at room temperature, it gave a median 0.7 of the measured value, and 0.4 to 1.0 for eight in ten. It told them apart no better than one constant does. Hydrogenated silicon came out at a third of the measured value, and a bulk diamond-like carbon at under a tenth. Three carbon films read 0.8 to 1.5 at room temperature, and 0.4 to 0.9 at 100 K.", "cautions": ["Some of these results are doubtful; see the notes after them."], "at_300_k_w_per_m_k": 0.877, "along_x_y_and_z_at_300_k_w_per_m_k": [0.947, 0.865, 0.82], "by_temperature_w_per_m_k": {"100 K": 0.393, "150 K": 0.585, "200 K": 0.718, "250 K": 0.811, "300 K": 0.877, "400 K": 0.961, "500 K": 1.01, "600 K": 1.04}, "notes_on_the_results": {"cautions": ["In this cell, halving or doubling the Gaussian changes the value at 100 K by 13%."]}}, "run_times": ["r²SCAN+rVV10 relaxation, perturbation theory and Allen–Feldman sums in our DFT code (108 atoms): 583 s on 16 vCPUs (AMD EPYC)."]}